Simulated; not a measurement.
{"fragment": "BH3", "formula": "BH3", "covered_by": "F*, 12 in the cell, or 10.8 a nm²", "face": "Mo(321)", "about": "Part of a network of reactions for the thermal atomic layer deposition of Mo on itself. The slab was cut from the crystal at rev-vdW-DF2's lattice (a = 3.149 Å), and is 8.2 Å thick, with its lowest 45% of atoms held. It has narrow (110) terraces, between close-packed steps. In rev-vdW-DF2's tests of this slab with Cl, CO and an adatom, a finer k-mesh than the energies' moved an energy of adsorption by up to 0.02 eV (0.9%), a wider cell (where the site was the same) by 0.010 eV (0.5%), and more held layers by 0.007 eV (0.4%), where the percentages are of those energies' mean size.", "method": "Plane-wave PAW DFT in our DFT code. rev-vdW-DF2 made the structures and vibrations, from starts that learned potentials proposed, and r²SCAN+rVV10, optB88-vdW and RPBE are single points on those structures. optB88-vdW is close kin to rev-vdW-DF2, so their agreement shows little. RPBE has no dispersion, so it binds large fragments too weakly, to the slab and to each other. A star marks what is adsorbed. Energies are electronic, with no zero-point energy unless they say so. PET-MAD ran with D3 dispersion. The slab is Mo66, with its lowest 30 atoms held, in a cell of 1.11 nm² by 22.5 Å, with a dipole correction. Its k-mesh is 2×2 shifted for structures and 3×3 for energies, which are extrapolated from a Gaussian smearing of 0.2 eV. Each energy had a search for lower electronic states. rev-vdW-DF2's also tested for a magnet, and the other methods have spin only where it found one. In a bond or a structure the slab's atoms are marked (s) and the layer's (l), and z is from the slab's highest atom under the layer alone. Atoms count as bonded within 1.22 times the sum of their covalent radii plus 0.1 Å, and hollows of different stacking aren't told apart. Wavenumbers are with the slab held still, so by the reduced mass the stretch of a bond to one of its atoms is too low, by up to about half where that atom is much the lighter. The layer is held still too, so the stretch of a heavy atom's bond to one of its light atoms can be several times too low. The layer's copies are spectators, and whatever the equation names is added to them. Every structure has that same count, which stay whole on the slab but are arranged anew, and its energy is taken against the layer alone, as its own search arranged it, which needn't be the lowest way. What is added can squeeze the spectators into the rest of a small cell, which can cost more than on a wide face at this coverage. Only a metal atom that is added, bare or in a complex, may bond to spectators, and not if one of its ligands is their like. Any other bond to one counts as another species, and so as another step. Whether such a layer would form, or last at a process's temperature, isn't tested here.", "the_layer_alone_in_rev-vdW-DF2": {"copies_by_their_bonds": {"F to 2 Mo": 6, "F to 3 Mo": 6}}, "known_errors": ["Against 9 binding energies of H, O and small molecules on Ru, Rh and Ir, derived from measurements, the mean absolute error was 0.33 eV (29% of the mean size) in rev-vdW-DF2, 0.49 (43%) in r²SCAN+rVV10, 0.33 (29%) in optB88-vdW and 0.29 (25%) in RPBE. In rev-vdW-DF2, all of them were too strong. RPBE's error is mostly that of NH₃ and two alkanes, which it binds too weakly or not at all. In rev-vdW-DF2, 7 differences between them of over 0.2 eV (0.61 on average) were 25% off, and 100% had the right sign. So rev-vdW-DF2 missed our pass mark (0.2 eV and 25%, with differences under 50% off and 85% right in sign). Trends between faces are barely tested. No measured case had a halogen, a precursor or a large ligand, or was on Mo or a compound.", "That check is of clean faces. Among spectators only two values were checked, water's binding among O on Ru and CO's barrier to burning among O on Rh (with 0.44 of a layer, against the measured 0.5), and the mean absolute error was 0.18 eV (20% of the mean size) in rev-vdW-DF2, 0.33 (37%) in r²SCAN+rVV10, 0.18 (21%) in optB88-vdW and 0.27 (30%) in RPBE. These are too few for a pass.", "A lower arrangement may exist. A fragment that is no step's reactant has seldom had such a start.", "Of 161 random states and tops on covered faces, a search twice as long from another seed found one lower by over 0.1 eV for 29 (18%), by 1.12 eV at most, and only a higher one for 25. It found one for 1 of the 2 that had none.", "In 14 random cases with no spin in the narrower cells, VASP's r²SCAN+rVV10 gave the saddles' heights over their two ends within 0.008 eV of this program's on average (1.0% of their mean size), and 0.04 eV at worst."], "search": "The learned potential PET-MAD relaxed 68 starts, and then 32 changes to the lowest. Some were set aside, as it bonded to a spectator (18 starts). Another learned potential relaxed the lowest again. DFT relaxed 5 of the proposed structures.", "reaction": "BH3(g) → BH3*", "its_energy_eV": {"covered": {"rev-vdW-DF2": -1.67, "r²SCAN+rVV10": -1.75, "optB88-vdW": -1.48, "RPBE": -0.99, "range": "0.76 eV, 52% of their mean size (0.27 eV without RPBE)", "signs": "agree"}, "clean": {"rev-vdW-DF2": -2.88, "r²SCAN+rVV10": -3.12, "optB88-vdW": -2.64, "RPBE": -2.29}}, "rise_from_the_clean_face_eV": {"rev-vdW-DF2": 1.21, "r²SCAN+rVV10": 1.37, "optB88-vdW": 1.16, "RPBE": 1.3, "range": "0.21 eV, 17% of their mean size (0.21 eV without RPBE)", "signs": "agree"}, "in_rev-vdW-DF2": {"bonded": "B to 3 Mo; H to 1 Mo (×2)", "bonded_on_the_clean_face": "B to 4 Mo; H to 1 Mo (×3)", "bonds_to_the_slab_Å": {"B1–Mo(s)": [2.24, 2.38, 2.46], "H2–Mo(s)": [1.94], "H4–Mo(s)": [1.88]}, "own_bonds_Å": {"B1–H2": 1.28, "B1–H3": 1.21, "B1–H4": 1.31}, "bader_charge_e": -0.61, "bader_charges_e": {"B1": 0.86, "H2": -0.48, "H3": -0.49, "H4": -0.49}, "work_function_eV": {"the_layer_alone": 5.56, "with_it": 5.95}, "wavenumbers_cm-1": "291 321 409 455 578 780 837 1256 1322 1753 1981 2495", "to_the_nearest_spectators_Å": ["H4–F(l) 2.40", "H2–F(l) 2.52", "B1–F(l) 2.92"], "structure_Å": "B1 0.00 0.00 0.52; H2 -0.38 1.17 0.87; H3 0.59 -0.52 1.43; H4 -1.10 -0.70 0.37; Mo(s) -1.08 -0.91 -1.50; Mo(s) 1.93 -0.23 -0.85; Mo(s) 0.02 1.69 -0.95; F(l) -2.01 -2.58 1.55; F(l) -2.75 1.84 0.33; F(l) 2.06 -2.06 0.25"}, "run_times": ["a search for a fragment's layers with the learned potential PET-MAD (92 atoms): 2,393 s on 16 vCPUs (AMD EPYC).", "anneals by molecular dynamics, and relaxations with a learned potential, and not DFT (78 atoms): 131 s on one shared H100.", "relaxations with a learned potential, and not DFT, 2 runs (78 to 82 atoms): 2 s each on one shared H100.", "rev-vdW-DF2 relaxation of a slab in our DFT code, 10 runs (78 to 82 atoms): 66 to 525 s each on 16 vCPUs (AMD EPYC, Intel Xeon).", "rev-vdW-DF2 single point on a slab in our DFT code, with a search for lower electronic states, 4 runs (78 to 82 atoms): 32 to 558 s each on 16 vCPUs (AMD EPYC, Intel Xeon).", "a search for a fragment's poses with the learned potential PET-MAD (70 atoms): 90 s on 16 vCPUs (Intel Xeon).", "a search for a fragment's poses among spectators with the learned potential PET-MAD (82 atoms): 253 s on 16 vCPUs (AMD EPYC).", "r²SCAN+rVV10 single point on a slab in our DFT code, with a search for lower electronic states, 2 runs (78 to 82 atoms): 258 to 359 s each on 16 vCPUs (Intel Xeon).", "optB88-vdW single point on a slab in our DFT code, with a search for lower electronic states, 2 runs (78 to 82 atoms): 63 to 84 s each on 16 vCPUs (AMD EPYC, Intel Xeon).", "RPBE single point on a slab in our DFT code, with a search for lower electronic states, 2 runs (78 to 82 atoms): 68 to 112 s each on 16 vCPUs (Intel Xeon).", "rev-vdW-DF2 force constants of an adsorbate by finite differences in our DFT code (82 atoms): 726 s on 16 vCPUs (Intel Xeon)."]}